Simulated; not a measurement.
{"formula": "BaMg2As2", "space_group": "P-3m1", "property": "point defect", "of": {"defect": "interstitial H"}, "method": {"name": "DD-RSH-CAM supercell at one k-point, with the atoms held where r²SCAN+rVV10 left them after a search in PBEsol, and corrected for its size", "program": "VASP 6.6.1, with our DFT code for the band gap and the permittivities, and pydefect 0.10.1 for the correction", "known_error": "Hydrogen's levels were 0.13 eV from measured ones on average in eight semiconductors."}, "notes": ["Charges from +1 to −1 were calculated, in a supercell of 50 atoms whose images lie 10.9 Å apart. There, at one mean-value k-point, away from Γ, VASP relaxed ten defect structures with PBEsol, and then, with r²SCAN+rVV10, the best at each charge that the defect held. A relaxation stops, often at its first step in the second functional, once it is predicted to gain under 4 meV more in the first or 8 meV in the second, and that gain is counted. One that runs out of steps may have up to 50 meV left. The size correction (after Kumagai and Oba) uses a static permittivity of 13.5 to 15.6 by axis.", "VASP then ran DD-RSH-CAM on four of the defect's structures and on the perfect cell, with the atoms held. Those are the states that were stable in r²SCAN or might become so, and the hybrid hasn't tested any other charge. The valence-band top is the perfect cell's highest level, moved by r²SCAN's step from its k-point to the true top, and the gap of 1.8 eV is DD-RSH-CAM's by our DFT code. DD-RSH-CAM's share of exact exchange falls from 100% at short range to 13% at long range, which is the inverse of the crystal's electronic permittivity, and is half way between at 0.4 Å.", "Only its likeliest places were calculated, so a lower one may have been missed. Only the nearest neighbours are listed, so longer bonds may be left out.", "The remaining notes are on the crystal's structure and ground state.", "The gap in r²SCAN+rVV10 is typically 20 to 30% too narrow, by our tests."], "caution": "Some of these results are doubtful; see the notes after them.", "values": {"host_band_gap_eV": 1.83, "stable_charges": [1, -1], "transition_levels": [{"charges": "+1/-1", "above_valence_band_eV": 0.95, "below_conduction_band_eV": 0.88}]}, "structure": {"cell": {"a": 4.47, "c": 7.724}, "sites": [["Ba", "1a", 0, 0, 0], ["Mg", "2d", "1/3", "2/3", 0.3772], ["As", "2d", "1/3", "2/3", 0.7265]], "relaxed_in": "r²SCAN+rVV10", "starting_structure": "a calculated one from the Materials Project"}, "ground_state": {"method": "r²SCAN+rVV10", "program": "our DFT code", "energy_above_hull_meV_per_atom": 0, "magnetic_order": "none"}, "notes_on_the_results": {"notes": ["As the Fermi level rises through the gap, the defect's charge goes from +1 to −1. (+1/−1) lies 0.95 eV above the valence-band top and 0.88 eV below the conduction-band bottom. It takes more than one electron at once (negative U), and there the charge 0 lies 0.59 eV higher.", "Counting from the valence-band top, the study from r²SCAN+rVV10's energies, in HSE06's gap of 1.7 eV, has (+1/−1) at 0.73 eV. That puts (+1/−1) 0.94 eV below HSE06's conduction-band bottom.", "At a charge of +1, it has 1 As at 1.57 Å. At a charge of −1, it has 1 Mg at 1.90 Å and 3 Ba at 2.53 Å.", "Not every starting structure settled in the search for a distortion that traps a hole at a charge of −1, so a lower state at a charge of 0 may have been missed."]}, "run_times": {"this_property": ["Our DFT code, r²SCAN DFPT permittivity and Born charges with their ground state (5 atoms, 144 k-points, 320-point k-mesh for the density and further k-points of its own for the field's response): 47 s on 4 vCPUs (AMD EPYC).", "Our DFT code, RPA@r²SCAN dielectric matrix at one q-point with its ground state (5 atoms, 4 k-points, 1,200 empty bands, 150 eV screening cutoff): 11 s on 16 vCPUs (AMD EPYC).", "Our DFT code, DD-RSH-CAM single point (5 atoms, 144 k-points): 25 s on 16 vCPUs (AMD EPYC).", "Our DFT code, DD-RSH-CAM's screened stand-in single point with band energies (5 atoms, 144 k-points, bands at 1 k-point): 29 s on 16 vCPUs (AMD EPYC).", "Our DFT code, r²SCAN single point, 2 runs (5 atoms): 5 s (75 k-points) and 10 s (375 k-points) on 4 vCPUs (AMD EPYC).", "Our DFT code, r²SCAN single point with band energies, 4 runs (5 atoms): from 6 s (75 k-points, bands at 12 k-points) to 11 s (75 k-points, bands at 68 k-points) on 4 vCPUs (AMD EPYC), summing to 33 s.", "Our DFT code, HSE06 single point with band energies (5 atoms, 144 k-points, bands at 1 k-point): 24 s on 16 vCPUs (AMD EPYC).", "Our DFT code, r²SCAN DFPT Γ-point phonons, permittivity and Born charges with their ground state (5 atoms, 144 k-points, 320-point k-mesh for the density and further k-points of its own for the field's response): 25 s on 16 vCPUs (AMD EPYC).", "pydefect, finite-size charge corrections, 19 runs: 2 to 3 s each on 4 vCPUs, summing to 44 s.", "Its runs, timed or not, include those on the perfect crystal, and the semilocal search for the defect's structures."]}}